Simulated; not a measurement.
{"formula": "RbBrCl", "space_group": "I4/mmm", "property": "refractive index and optical absorption", "method": {"name": "r²SCAN+rVV10 by independent particles, moved to HSE06's gap, without excitons, local fields, phonons or spin–orbit coupling", "program": "dft", "known_error": "In our tests on 54 crystals with direct gaps over 1.2 eV, it missed the refractive index measured below the gap by 3% on average, while Abbe numbers were about a quarter too high, and absorption near the edge was often only half the measured."}, "notes": ["Local fields, which are strong in a molecule or a molecular ion, would lower the index most along its bonds, and can halve the birefringence.", "The onsets share the error of HSE06's gap. In our tests on 150 semiconductors to which it gave 1 to 4 eV, HSE06 missed the measured gap by 0.3 eV on average, and was up to about 1 eV too narrow in ionic ones.", "Coordinates of k are in the reciprocal axes of the conventional cell.", "The remaining notes are on the crystal's structure and ground state.", "The gap of a halide in r²SCAN+rVV10 is typically 25 to 35% too narrow, by our tests."], "structure": {"cell": {"a": 4.467, "c": 21.244}, "sites": [["Rb", "4e", 0, 0, 0.1557], ["Br", "4e", 0, 0, 0.4426], ["Cl", "4e", 0, 0, 0.3097]], "relaxed_in": "r²SCAN+rVV10", "starting_structure": "a calculated one, made by putting other elements into a structure from the Materials Project or the Crystallography Open Database and relaxing it with the learned potential PET-OMat"}, "values": {"refractive_index_at_long_wavelengths": 1.88, "electronic_permittivity": 3.71, "refractive_index_at_589_nm": 2.01, "refractive_index_at_589_nm_by_polarisation": {"across c": 1.58, "along c": 2.87}, "birefringence_at_long_wavelengths": 0.929, "birefringence_at_589_nm": 1.288, "abbe_number": 7.2, "onset_of_direct_absorption_at_1_per_μm_eV": 3.32, "onset_above_band_gap_eV": 0.01, "onset_of_direct_absorption_at_10_per_μm_eV": 3.36, "direct_absorption_at_589_nm_per_μm": 0, "efficiency_of_an_ideal_solar_cell_0.5_μm_thick_by_direct_absorption_percent": 2.1}, "ground_state": {"method": "r²SCAN+rVV10", "program": "dft", "energy_above_hull_meV_per_atom": 21, "magnetic_order": "none"}, "notes_on_the_results": {"notes": ["Every transition is moved up by 0.66 eV, which makes the least direct gap 3.32 eV, as in HSE06. That is also its band gap.", "The transition across r²SCAN+rVV10's least direct gap, at the zone-boundary point k = (0, 0, 1), is allowed: its Kane energy 2|p|²/m is 4.49 eV, as a mean over polarisations (0.03 across c and 13 along c). That is summed over the 3 transitions within about 0.03 eV of the lowest.", "Some polarisation reaches 1 per μm at 3.32 eV, and at 3.96 eV all of them do, a spread of 0.63 eV. By axis, it is first reached at 3.96 eV across c and 3.32 eV along c.", "Up to 10 eV, the mean ε₂, smoothed by 0.1 eV, has peaks of 18 at 3.7 eV, 1.7 at 7.7 eV and 3.7 at 9.5 eV.", "The mean indices, the absorption, its onsets and the efficiency are from n and k averaged over the three principal polarisations, whose permittivities are the eigenvalues of the complex tensor. The electronic permittivity is the mean of those eigenvalues in the static limit, and so needn't be the mean index squared.", "At photon energies where a polarisation has a negative ε₁ and an ε₂ under 0.05, it reflects light and hardly absorbs it, so its k counts as zero in the absorption, the onsets and the efficiency."]}, "run_times": {"this_property": ["HSE06 single point with band energies (6 atoms, 75 k-points, bands at 5 k-points): 9 s on 16 vCPUs (AMD EPYC).", "r²SCAN+rVV10 single point with independent-particle optics (6 atoms, 100 k-points, 50-point k-mesh for the optics, 60 bands, k·p interpolation between the k-points): 17 s on 4 vCPUs (AMD EPYC).", "r²SCAN+rVV10 single point with independent-particle optics (6 atoms, 100 k-points, 1 k-point for the optics, 16 empty bands): 9 s on 4 vCPUs (AMD EPYC).", "Together these used 4.1 vCPU-minutes."]}}